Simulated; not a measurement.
{"formula": "Cs3Ba2US6", "space_group": "C2/m", "property": "magnetic ground state among collinear orders", "method": {"name": "r²SCAN+rVV10", "program": "dft", "known_error": "On compounds of Ce, Yb and the actinides in our tests, it told rightly whether a magnet has a net moment or is an antiferromagnet in 29 of 41, and gave moments to 30 of 43 that have no magnetic order. Its competing phases and elements may have used any of our builds. Put on one zero, their energies agreed within 0.13 meV per atom in nine of ten, but about one magnetic run in fifty ended in another state."}, "notes": ["The moments are spins alone, and a site's is that within a sphere whose radius is about 0.4 of its atom's shortest bond.", "A label such as S1 counts that element's sites, in the structure's order.", "The values with spin–orbit coupling rest on a further run, with no atom moved and the spins started along c. All the others leave it out. A small change in an actinide's spin doesn't show that the coupling matters little.", "A partly filled 5f shell has several states in r²SCAN, and a calculation can end in one that is up to 0.1 eV per atom above the lowest, with another gap and another ranking of the magnetic orders.", "The moments on uranium are the spins alone, without the orbital moment, which opposes the spin and is usually as large or larger. The real moments on uranium, and their order, may be quite different, or they may vanish.", "r²SCAN puts the filled 5f levels of uranium too high and the empty ones too low, so the real gap may be much wider than r²SCAN's.", "With spin–orbit coupling a gap in r²SCAN+rVV10 is usually too narrow, so it needn't be nearer the real one than the gap without."], "caution": "Some of these results are doubtful; see the notes after them.", "structure": {"cell": {"a": 7.682, "b": 13.239, "c": 8.315, "beta": 107.78}, "sites": [["Cs", "2a", 0, 0, 0], ["Cs", "4g", 0, 0.3244, 0], ["Ba", "4h", 0, 0.1657, 0.5], ["U", "2d", 0, 0.5, 0.5], ["S", "4i", 0.281, 0, 0.6944], ["S", "8j", 0.2062, 0.3569, 0.6897]], "relaxed_in": "r²SCAN+rVV10", "starting_structure": "a calculated one from the Alexandria database"}, "values": {"magnetic_order": "ferromagnetic", "kind_of_order_is_decided_in_this_method": false, "net_moment_μB_per_formula_unit": 1.0, "magnetisation_T": 0.029, "site_moments_μB": {"U": 1.21, "S1": -0.04, "S2": -0.04}, "with_spin_orbit": {"sizes_of_spin_moments_μB": {"U": 1.1}, "net_spin_moment_μB_per_formula_unit": 0.93}, "without_it_on_the_same_k_points": {"sizes_of_spin_moments_μB": {"U": 1.21}, "net_spin_moment_μB_per_formula_unit": 1.0}, "list_of_orders": [{"order": "spins opposed in none of the U–U pairs at 7.65 Å and all at 8.32 Å", "energy_meV_per_magnetic_atom": -0.2}, {"order": "spins opposed in half of the U–U pairs at 7.65 Å and none at 8.32 Å", "energy_meV_per_magnetic_atom": -0.1}, {"order": "spins opposed in all of the U–U pairs at 7.65 Å and all at 8.32 Å", "energy_meV_per_magnetic_atom": -0.1}, {"order": "spins opposed in all of the U–U pairs at 7.65 Å and none at 8.32 Å", "energy_meV_per_magnetic_atom": -0.1}, {"order": "parallel spins", "energy_meV_per_magnetic_atom": 0}]}, "ground_state": {"method": "r²SCAN+rVV10", "program": "dft", "energy_above_hull_meV_per_atom": 0}, "notes_on_the_results": {"notes": ["By their coarse meshes of k-points, the list's energies can be several meV off.", "The magnetic order is undecided, since the lowest states are too close to rank with confidence. One of them has opposed spins and no net moment, and the values are for another. The spins lie 7.7 Å or more apart and hardly couple, so they would be paramagnetic at all but the lowest temperatures.", "No state is clearly lower than this one, of those found from seven collinear starts. The list's distances and energies, per U, are from rougher runs with fewer k-points, on the structure relaxed from parallel spins. With the full k-points, and relaxed only where that promised a gain, the best other state lies 0.2 meV per U lower. That is so slight that parallel spins are shown by convention. The gap depends on the order: in r²SCAN+rVV10 and on the same k-points, another state, with opposed spins and no net moment, has a gap that is 0.05 eV wider. The list leaves out further states, from −0.1 up."]}}